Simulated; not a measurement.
{"formula": "InAsO3", "space_group": "R3m", "property": "piezoelectric response", "method": {"name": "r²SCAN, from the Berry phases and stresses of strained cells, the Born charges and the vibrations at Γ, at 0 K", "program": "our DFT code", "known_error": "In our tests of r²SCAN on three crystals like wurtzite, d₃₃ was 2 to 20% from the measured one, and a soft crystal's coefficients, or those whose electrons' and atoms' parts largely cancel, can be much further off."}, "notes": ["The coefficients are the independent ones of one domain, in Voigt's notation, with x along a and y in the plane of a and b. e is for a held strain, and d for a free crystal. Both change sign in the inverted crystal.", "The remaining notes are on the crystal's structure and ground state.", "The gap in r²SCAN is typically 20 to 30% too narrow, by our tests."], "values": {"largest_longitudinal_e_C_per_m2": 0.91, "largest_longitudinal_d_pC_per_N": 16.5, "largest_shear_d_pC_per_N": 31.7, "size_of_hydrostatic_d_pC_per_N": 2.7, "largest_longitudinal_g_mV_m_per_N": 197, "largest_thickness_coupling_k2_percent": 8.3, "largest_shear_thickness_coupling_k2_percent": 20.2, "largest_clamped_film_e31f_C_per_m2": 0.96, "largest_harvesting_figure_GPa": 12.1, "e_C_per_m2": {"e15": -0.46, "e22": 0.58, "e31": -0.43, "e33": -0.12}, "d_pC_per_N": {"d15": -25.2, "d22": 9.6, "d31": -1.7, "d33": 0.6}, "elastic_constants_GPa": {"C11": 169, "C12": 112, "C13": 53.0, "C33": 95.2, "C44": 17.4, "C14": 1.1}}, "structure": {"cell": {"a": 5.813, "c": 7.986}, "sites": [["In", "3a", 0, 0, 0], ["As", "3a", 0, 0, 0.3554], ["O", "9b", 0.1885, 0.8115, 0.8898]], "relaxed_in": "r²SCAN", "starting_structure": "a calculated one from the Alexandria database"}, "ground_state": {"method": "r²SCAN", "program": "our DFT code", "energy_above_hull_meV_per_atom": 39, "magnetic_order": "none"}, "repeats": [{"of": "piezoelectricity", "report": ["VASP relaxed the crystal again, and strained it with its atoms held, for the stress, the forces and the Berry phase in r²SCAN. Its vibrations at Γ and Born charges then give the atoms' shifts and what they add. The electronic permittivity, on which k² and g rest in part, is our DFT code's.", "Piezoelectric stress coefficients, with x along a and y in the plane of a and b: e₁₅ = −0.46, e₂₂ = 0.57, e₃₁ = −0.43 and e₃₃ = −0.12 C/m². Strain coefficients, for a free crystal: d₁₅ = −25.4, d₂₂ = 9.9, d₃₁ = −1.6 and d₃₃ = 0.6 pC/N. In the same axes, an inverted copy of the crystal has the opposite signs.", "Elastic constants, with the atoms free and no field: C₁₁ = 168, C₁₂ = 112, C₁₃ = 53.4, C₃₃ = 96.6, C₄₄ = 17.5 and C₁₄ = 0.8 GPa.", "The longitudinal e is largest in size along (x, y, z) = (0.00, −0.90, 0.43), at −0.90 C/m². Of that, +0.35 comes from the electrons with the atoms held, and −1.25 from the atoms' shifts.", "A plate's most nearly longitudinal thickness vibration has a coupling k² of up to 8.3%, with the plate's normal along (x, y, z) = (0.00, −0.80, 0.61). Along it, the static permittivity with the cell held is 7.2, and the stiffness against stretching is 122 GPa. A shear thickness vibration's k² is up to 20.3%, with the normal along a. Its motion is along (x, y, z) = (0.00, 0.95, 0.32), with an e of 0.69 C/m² in size and a stiffness at zero field of 27.3 GPa. The static permittivity along that normal is 7.7.", "In a film that its substrate holds in the plane, the transverse coefficient e₃₁,f, which is the charge on its faces for a stretch in the plane, is up to 0.97 C/m² in size, with the film's normal along (x, y, z) = (0.00, −0.97, 0.25). With that normal, e₃₁,f is +0.97 C/m² for a stretch along (x, y, z) = (1.00, 0.00, 0.00), against +0.56 for one across that. Of the +0.97, −0.03 comes from the electrons with the atoms held, and +1.00 from the atoms' shifts, to which the vibration at 292 cm⁻¹ (88% O, by kinetic energy) gives +0.89. The harvesting figure e₃₁,f²/ε is up to 12.2 GPa, with the normal along (x, y, z) = (0.00, −0.94, 0.33), where e₃₁,f is 0.96 C/m² in size and the film's relative permittivity is 8.5.", "In size, the largest longitudinal d is 16.7 pC/N, along (x, y, z) = (0.00, −0.90, 0.43). The largest voltage coefficient g of a plate with electrodes on its faces, which is d over the free crystal's permittivity, both along its normal, is 199 mV m/N, along (x, y, z) = (0.00, −0.86, 0.50). The largest shear coefficient of any cut is 32.2 pC/N in size, with the field along a, and the shear in a plane that contains the field. The hydrostatic coefficient, which is the polarisation that an equal pressure on all sides gives, is 2.7 pC/N in size. For a field along the polar axis, in whichever sense gives the larger result, the least of the three principal strain coefficients is −0.6 pC/N. That is no further from zero than its error of 0.8 pC/N, so its sign isn't settled.", "The repeat of the piezoelectricity took the electronic permittivity from our DFT code, so it doesn't test that."], "run_times": {"this_calculation": ["The learned potential PET-OMat, finite-difference Hessian to precondition DFT's relaxation (5 atoms): 13 s on 4 vCPUs (AMD EPYC).", "Our DFT code, r²SCAN DFPT Γ-point phonons, permittivity and Born charges with their ground state (5 atoms, 112 k-points, further k-points of its own for the field's response): 21 s on 4 vCPUs (AMD EPYC)."]}}], "notes_on_the_results": {"notes": ["The longitudinal e is largest in size along (x, y, z) = (0.00, −0.90, 0.43), at −0.91 C/m². Of that, +0.35 comes from the electrons with the atoms held, and −1.26 from the atoms' shifts.", "A plate's most nearly longitudinal thickness vibration has a coupling k² of up to 8.3%, with the plate's normal along (x, y, z) = (0.00, −0.80, 0.61). Along it, the static permittivity with the cell held is 7.2, and the stiffness against stretching is 123 GPa. A shear thickness vibration's k² is up to 20.2%, with the normal along a. Its motion is along (x, y, z) = (0.00, 0.95, 0.33), with an e of 0.70 C/m² in size and a stiffness at zero field of 27.9 GPa. The static permittivity along that normal is 7.7.", "In a film that its substrate holds in the plane, the transverse coefficient e₃₁,f, which is the charge on its faces for a stretch in the plane, is up to 0.96 C/m² in size, with the film's normal along (x, y, z) = (0.00, −0.97, 0.26). With that normal, e₃₁,f is +0.96 C/m² for a stretch along (x, y, z) = (1.00, 0.00, 0.00), against +0.57 for one across that. Of the +0.96, −0.02 comes from the electrons with the atoms held, and +0.98 from the atoms' shifts, to which the vibration at 293 cm⁻¹ (88% O, by kinetic energy) gives +0.90. The harvesting figure e₃₁,f²/ε is up to 12.1 GPa, with the normal along (x, y, z) = (0.00, −0.94, 0.34), where e₃₁,f is 0.95 C/m² in size and the film's relative permittivity is 8.5.", "In size, the largest longitudinal d is 16.5 pC/N, along (x, y, z) = (0.00, −0.90, 0.43). The largest voltage coefficient g of a plate with electrodes on its faces, which is d over the free crystal's permittivity, both along its normal, is 197 mV m/N, along (x, y, z) = (0.00, −0.86, 0.51). The largest shear coefficient of any cut is 31.7 pC/N in size, with the field along a, and the shear in a plane that contains the field. The hydrostatic coefficient, which is the polarisation that an equal pressure on all sides gives, is 2.7 pC/N in size. For a field along the polar axis, in whichever sense gives the larger result, the least of the three principal strain coefficients is −0.6 pC/N. That is no further from zero than its error of 0.8 pC/N, so its sign isn't settled."]}, "run_times": {"this_property": ["Our DFT code, r²SCAN DFPT Γ-point phonons, permittivity and Born charges with their ground state (5 atoms, 112 k-points, further k-points of its own for the field's response): 25 s on 4 vCPUs (Intel Xeon 6975P-C).", "Our DFT code, r²SCAN single point with Berry-phase polarisation, 5 runs (5 atoms, 6×6×6 k-mesh): 7 to 10 s each on 4 vCPUs (AMD EPYC), summing to 45 s.", "Together these used 4.7 vCPU-minutes."]}}